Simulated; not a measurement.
{"formula": "Ba2In5P5", "space_group": "Pnma", "property": "point defect", "of": {"defect": "Se on P's site", "site": ["P", "4c", 0.3849, 0.25, 0.5116]}, "method": {"name": "DD-RSH-CAM supercell at one k-point, with the atoms held where r²SCAN+rVV10 left them after a search in PBEsol, and corrected for its size", "program": "VASP 6.6.1, with our DFT code for the band gap and the permittivities, and pydefect 0.10.1 for the correction", "known_error": "Seventeen donors' levels were 0.19 eV from measured ones on average, but the six deeper than 0.1 eV were 0.4 off and the worst 1.7."}, "notes": ["Only the nearest neighbours are listed, so longer bonds may be left out.", "A shallow level's depth isn't the hybrid's own, since the model takes its mass and permittivity from the study in r²SCAN."], "caution": "The crystal's structure or ground state is in some doubt; see the notes after the results.", "values": {"host_band_gap_eV": 0.83, "stable_charges": [1, 0], "transition_levels": [{"charges": "+1/0", "above_valence_band_eV": 0.81, "below_conduction_band_eV": 0.02, "kind": "shallow donor"}]}, "structure": {"cell": {"a": 17.316, "b": 4.17, "c": 17.519}, "sites": [["Ba", "4c", 0.0196, 0.25, 0.1216], ["Ba", "4c", 0.0415, 0.25, 0.63], ["In", "4c", 0.1576, 0.25, 0.3102], ["In", "4c", 0.1717, 0.25, 0.9412], ["In", "4c", 0.2897, 0.25, 0.6258], ["In", "4c", 0.3134, 0.25, 0.2767], ["In", "4c", 0.3298, 0.25, 0.9725], ["P", "4c", 0.084, 0.25, 0.4412], ["P", "4c", 0.1046, 0.25, 0.8088], ["P", "4c", 0.3025, 0.25, 0.1249], ["P", "4c", 0.3849, 0.25, 0.5116], ["P", "4c", 0.3917, 0.25, 0.7353]], "relaxed_in": "r²SCAN+rVV10", "starting_structure": "a measured one from the Crystallography Open Database"}, "ground_state": {"method": "r²SCAN+rVV10", "program": "our DFT code", "energy_above_hull_meV_per_atom": 0, "magnetic_order": "none"}, "notes_on_the_results": {"notes": ["Charges from +1 to −1 were calculated, in a supercell of 144 atoms whose images lie 12.5 Å apart. There, at one mean-value k-point, away from Γ, VASP relaxed 13 defect structures with PBEsol, and then, with r²SCAN+rVV10, the best at each charge that the defect held. A relaxation stops, often at its first step in the second functional, once it is predicted to gain under 4 meV more in the first or 8 meV in the second, and that gain is counted. One that runs out of steps may have up to 50 meV left. The size correction (after Kumagai and Oba) uses a static permittivity of 18 to 22 by axis. Of three sites it is on the one that is lowest at a charge of +1, by 0.20 and 0.40 eV in PBEsol. Its other charges were started only there, and on another site its levels may differ. Of the five sites that P has, only three were calculated.", "VASP then ran DD-RSH-CAM on three of the defect's structures and on the perfect cell, with the atoms held. Those are the states that were stable in r²SCAN or might become so, and the hybrid hasn't tested any other charge. The valence-band top is the perfect cell's highest level, moved by r²SCAN's step from its k-point to the true top, and the gap of 0.8 eV is DD-RSH-CAM's by our DFT code. DD-RSH-CAM's share of exact exchange falls from 100% at short range to 9% at long range, which is the inverse of the crystal's electronic permittivity, and is half way between at 0.4 Å.", "As the Fermi level rises through the gap, the defect's charge goes from +1 to 0. (+1/0) is shallow: no deeper state of its electron was found, and a hydrogen-like model with a calculated band mass of 0.47 free-electron masses binds it by roughly 0.016 eV. No negative state was found to be stable in the gap (though the crossing (+1/−1) lies only 0.16 eV inside the conduction band).", "Counting from the valence-band top, the study from r²SCAN+rVV10's energies, in HSE06's gap of 0.9 eV, has (+1/0) shallow, about 0.016 eV from the conduction-band bottom by a hydrogen-like model.", "At a charge of +1, it has 3 In at 2.73 to 2.79 Å, where P had 3 In at 2.61 Å.", "In DD-RSH-CAM some of the charge is in a band at a charge of 0, so that state is left out.", "At a charge of −1 the extra electrons spread widely from each of the search's usual starting structures that settled in PBEsol, whose conduction band lies too low. So four distorted starting structures were relaxed again at a k-point where that band lies 0.29 eV higher. The lowest structure that kept those electrons localised was relaxed in r²SCAN+rVV10 at the usual k-point, and kept them there too.", "These further numbers aren't settled. A state at a charge of 0 isn't counted, since some of the charge is in a band. If it is counted, then by DD-RSH-CAM's own states, at +1, 0 and −1, (+1/0) lies 0.05 eV inside the conduction band. The energy of so spread an electron depends on the cell. At its one k-point, the perfect crystal's lowest empty level lies 0.28 eV above the conduction-band bottom, and the electron gains up to 0.10 eV by exchange with itself.", "The remaining notes are on the crystal's structure and ground state.", "At its size, the gap in r²SCAN+rVV10 is typically 20 to 40% too narrow, by our tests, and can be under half the real one."]}, "run_times": {"this_property": ["Our DFT code, r²SCAN DFPT permittivity and Born charges with their ground state (48 atoms, 40 k-points, further k-points of its own for the field's response): 5.2 min on 16 vCPUs (AMD EPYC).", "Our DFT code, RPA@r²SCAN dielectric matrix at one q-point with its ground state (48 atoms, 2 k-points, 5,277 empty bands, 100 eV screening cutoff): 29 min on 16 vCPUs (AMD EPYC).", "Our DFT code, DD-RSH-CAM single point (48 atoms, 5 k-points): 2.0 min on 32 vCPUs (AMD EPYC).", "Our DFT code, DD-RSH-CAM's screened stand-in single point with band energies (48 atoms, 5 k-points, bands at 1 k-point): 6.2 min on 32 vCPUs (Intel Xeon).", "Our DFT code, r²SCAN single point (48 atoms, 8 k-points): 37 s on 4 vCPUs (AMD EPYC).", "Our DFT code, r²SCAN single point (48 atoms, 40 k-points): 25 s on 16 vCPUs (AMD EPYC).", "Our DFT code, r²SCAN single point with band energies, 2 runs (48 atoms, 24 k-points): 30 s (bands at 5 k-points) and 77 s (bands at 68 k-points) on 16 vCPUs (AMD EPYC).", "Our DFT code, HSE06 single point with band energies (48 atoms, 5 k-points, bands at 1 k-point): 4.8 min on 32 vCPUs (AMD EPYC).", "Our DFT code, r²SCAN single point with band energies (48 atoms, 24 k-points, bands at 4 k-points): 43 s on 4 vCPUs (Intel Xeon 6975P-C).", "Our DFT code, r²SCAN DFPT Γ-point phonons, permittivity and Born charges with their ground state (48 atoms, 40 k-points, further k-points of its own for the field's response): 27 min on 16 vCPUs (AMD EPYC).", "pydefect, finite-size charge corrections, 18 runs: 2 to 4 s each on 4 vCPUs, summing to 50 s.", "Its runs, timed or not, include those on the perfect crystal, and the semilocal search for the defect's structures."]}}